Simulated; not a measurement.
{"material": "amorphous SiO₂/largely crystalline HfO₂ with an oxide layer of 75% Tc and 25% Nb", "family": "dipole layers between amorphous silica and largely crystalline hafnia", "design": {"dopant": "Nb", "codopant": "Tc", "share": 75}, "added_cations_1e14_per_cm2": {"Nb": 1.81, "Tc": 5.44}, "method": "Learned potentials made this structure. NEP89 quenched the two films, and PET-MAD relaxed them, and then, with every mass set to 25 u, melted the middle of the stack at 5000 K, held it at 3200 K for 4.5 ps, cooled it to 1400 K in 9 ps and then to 100 K, and relaxed it. r²SCAN at 500 eV (PAW, Γ point, dipole correction) then relaxed it for up to 12 steps, towards 0.12 eV/Å. Atoms tagged 0 stayed where the potentials put them, and those tagged 2 moved as one body. The undoped stacks' and crystalline oxides' values were calculated beforehand in the DFT code, with the same PAW files. A threshold shift is the vacuum step of a blank, which is the same stack with a layer of HfO₂, less this stack's. In trials with Tc alone, no chain of bonds joined the silica to the hafnia in 8 of 11 cells. The shift of such a cell is that of two separate faces with the oxide between them, and not of a bonded gate stack.", "check_against_measurements": "This method missed its check: for six elements, differences between mean shifts were 0.32 V off, where 0.25 was allowed and predicting no change gives 0.44. That supports a large change's direction, and not its size. The other quantities are unchecked. No measured shift was compared for Nb. No measured shift was compared for Tc.", "limits": "There is no silicon channel, gate metal or fixed charge, and the layer was put at the interface by hand. The potentials have no explicit long-range electrostatics. PET-MAD's energies favour large dipoles more than r²SCAN's do, so it probably exaggerates differences between layers. The slab's free faces can set its gap. The melt's height is fixed by an assumed volume for each oxide, which the added thickness mostly repeats.", "note": "This is one small glass. Its step scatters from glass to glass by 0.6 to 1.2 V, depending on the layer, so only the mean of many is a prediction. A state's shares are as the DFT code divides it among the atoms, and another division would give other shares.", "zero_of_the_shifts": "The blank only adds HfO₂ to HfO₂, which should shift nothing, yet its vacuum step lies 0.26 ± 0.05 V from that of the stack with no layer, for an unknown cause. So the zero of these shifts is unsure by about that much, and those from the blank were mostly more negative than the measured ones.", "r2SCAN": {"vacuum_step_hafnia_less_silica_eV": -0.656, "slab_gap_eV": 0.872, "highest_filled_state_shares": {"O": 0.95, "Si": 0.0, "Hf": 0.04, "Nb": 0.0, "Tc": 0.0}, "lowest_empty_state_shares": {"O": 0.45, "Si": 0.0, "Hf": 0.03, "Nb": 0.01, "Tc": 0.51}, "threshold_shift_V": -0.97, "largest_force_left_eV_per_angstrom": 0.498, "dopants": {"Nb": {"effective_coordination_number": 5.38, "oxygen_bond_angstrom": 1.959, "share_of_its_oxygens_on_Si": 0.25, "share_of_its_oxygens_on_Hf": 0.58}, "Tc": {"effective_coordination_number": 4.25, "oxygen_bond_angstrom": 1.76, "share_of_its_oxygens_on_Si": 0.04, "share_of_its_oxygens_on_Hf": 0.5}}, "Si_O_Si_bridges": 45, "oxygens_on_one_Si": 6, "O_O_bonds": 0}, "structure_from_the_learned_potentials": {"cell_angstrom": [10.5, 10.5, 32.0], "elements": "O O O Si O Si Si Si O O O O O O Si O Si Si O O O O O O Si O Si O O Si Si Si O Si O O O Si Si O O O O O O O O Si O O O Si O Si O O O O O O Si O Si O Si O Si O Si O Si O O O O O O O Hf O O O O O O Hf Hf Hf O Hf O Hf O O Hf O O O O O O O O O O Hf O O Hf O O O O Hf O Hf Hf O O O O Hf O Hf O O Hf O O O Hf Hf O O Hf Hf Hf Hf O Hf Hf O O Hf Nb Tc O Tc Tc O O O O O Tc O Nb O Tc O O O O O Tc O O O O O O O O O O O O O", "tags": "1010001111111110011110001100010101011111001110111010111000000010011100001121121121221222111112221212112112221122111122222121122111112122222122211111111111111111111111111111111111", "positions_angstrom": [[2.075, 10.051, 11.801], [4.009, 0.845, 5.868], [1.633, 2.217, 11.99], [4.506, 9.771, 5.983], [3.148, 3.468, 6.335], [2.521, 4.906, 6.931], [3.534, 4.827, 9.884], [9.275, 2.951, 9.33], [3.598, 1.24, 13.263], [2.112, 4.485, 10.575], [10.414, 4.192, 12.013], [9.563, 10.47, 16.206], [3.875, 8.414, 10.785], [8.642, 8.172, 12.596], [5.09, 0.842, 13.75], [4.399, 2.02, 8.228], [7.486, 9.611, 6.174], [4.684, 2.096, 9.806], [6.022, 2.21, 13.919], [3.583, 1.194, 10.562], [8.903, 2.033, 14.75], [7.993, 0.663, 6.033], [10.472, 0.589, 6.417], [8.596, 8.468, 5.76], [6.457, 0.256, 11.082], [6.507, 7.468, 11.3], [9.773, 7.464, 6.316], [3.448, 8.718, 5.271], [9.188, 4.302, 8.445], [2.719, 1.033, 11.926], [3.411, 1.947, 6.93], [8.153, 7.414, 11.246], [0.634, 7.739, 5.426], [1.022, 3.415, 11.117], [2.069, 1.305, 7.588], [10.013, 10.419, 13.365], [1.193, 8.15, 10.124], [9.206, 0.428, 14.718], [2.315, 8.554, 11.245], [8.383, 3.263, 10.649], [2.666, 6.396, 6.223], [0.243, 10.16, 8.813], [8.996, 8.225, 10.081], [4.56, 3.636, 10.176], [1.269, 7.836, 15.235], [9.349, 5.873, 6.243], [5.956, 9.738, 9.941], [8.592, 9.765, 12.805], [7.805, 10.198, 14.177], [8.902, 1.745, 8.311], [6.148, 1.673, 10.366], [9.834, 4.478, 6.956], [4.292, 5.987, 10.692], [8.814, 4.357, 11.787], [0.3, 2.737, 9.826], [1.863, 9.152, 7.112], [10.144, 7.732, 7.892], [6.03, 9.548, 5.401], [9.42, 3.087, 6.151], [0.948, 4.583, 7.105], [9.185, 1.55, 6.711], [3.348, 5.159, 8.289], [5.099, 7.348, 10.473], [7.209, 9.273, 7.737], [2.166, 7.961, 5.997], [7.992, 4.072, 13.156], [10.374, 8.592, 9.255], [8.553, 5.86, 11.26], [1.078, 0.036, 7.473], [4.611, 9.432, 7.58], [5.838, 8.989, 8.535], [5.655, 7.423, 8.923], [4.334, 4.487, 19.749], [3.083, 7.729, 22.952], [1.651, 4.317, 26.676], [8.633, 5.937, 17.7], [0.609, 4.308, 23.033], [4.09, 0.808, 26.726], [5.32, 0.842, 17.072], [3.41, 2.398, 21.067], [1.686, 2.57, 24.72], [4.912, 7.928, 19.574], [1.65, 0.817, 26.673], [6.902, 7.812, 26.677], [8.386, 0.699, 22.698], [5.527, 4.311, 25.203], [0.279, 4.314, 25.201], [8.195, 6.06, 26.301], [3.102, 0.809, 22.841], [1.866, 2.455, 22.584], [6.305, 4.752, 15.325], [1.616, 6.271, 22.587], [3.662, 9.44, 21.269], [4.092, 4.31, 26.727], [5.527, 0.809, 25.204], [9.34, 0.813, 26.729], [9.614, 2.676, 17.507], [1.688, 9.562, 24.719], [10.427, 7.823, 19.62], [9.343, 4.312, 26.726], [5.096, 0.445, 19.125], [3.117, 4.39, 22.4], [9.658, 2.565, 24.911], [6.41, 9.888, 21.094], [0.521, 2.575, 21.1], [8.194, 9.56, 26.302], [9.664, 9.565, 24.913], [4.41, 2.56, 24.913], [8.49, 0.906, 17.557], [8.277, 4.272, 22.949], [6.937, 6.062, 24.717], [9.662, 6.062, 24.907], [7.639, 7.219, 15.384], [7.007, 5.929, 22.58], [5.301, 5.878, 21.451], [4.625, 0.697, 21.376], [8.192, 2.562, 26.304], [4.412, 9.559, 24.911], [6.938, 9.556, 24.72], [6.902, 4.314, 26.673], [1.652, 7.811, 26.67], [7.432, 9.362, 22.719], [1.688, 6.059, 24.714], [6.271, 9.245, 19.238], [0.974, 10.149, 20.966], [4.412, 6.06, 24.91], [0.276, 0.816, 25.203], [5.847, 7.85, 22.972], [0.545, 0.879, 23.117], [5.79, 0.867, 23.064], [1.945, 9.597, 22.581], [7.241, 2.453, 22.607], [9.344, 7.81, 26.723], [6.886, 2.055, 16.689], [0.279, 7.811, 25.198], [5.53, 7.809, 25.204], [2.943, 6.059, 26.299], [2.942, 2.561, 26.302], [4.092, 7.809, 26.727], [9.676, 4.223, 21.453], [2.943, 9.558, 26.301], [6.936, 2.56, 24.721], [6.899, 0.811, 26.673], [9.843, 0.81, 21.152], [4.176, 7.498, 21.305], [2.418, 7.133, 14.23], [9.133, 9.2, 21.346], [4.518, 3.943, 21.295], [7.251, 5.943, 16.386], [2.394, 5.466, 14.436], [3.355, 9.89, 17.185], [5.727, 4.105, 22.997], [5.811, 2.585, 21.061], [8.018, 0.02, 11.472], [9.788, 4.427, 17.585], [0.607, 7.943, 23.109], [7.383, 3.2, 14.726], [5.056, 0.195, 15.201], [9.174, 7.519, 20.676], [2.029, 7.503, 12.464], [8.182, 5.764, 20.84], [8.888, 0.44, 19.366], [0.685, 4.864, 16.806], [10.072, 4.528, 19.286], [2.333, 0.754, 16.935], [2.695, 6.55, 20.809], [6.902, 10.034, 17.462], [8.332, 7.487, 22.62], [1.617, 0.712, 15.411], [1.156, 0.89, 18.135], [3.941, 7.721, 14.63], [3.565, 2.045, 17.032], [6.04, 6.388, 17.451], [10.448, 6.165, 21.394], [8.444, 4.338, 16.114], [5.653, 0.007, 12.463], [8.514, 2.602, 21.028], [7.816, 7.851, 19.584]]}, "structure_after_r2SCAN": {"cell_angstrom": [10.5, 10.5, 32.0], "elements": "O O O Si O Si Si Si O O O O O O Si O Si Si O O O O O O Si O Si O O Si Si Si O Si O O O Si Si O O O O O O O O Si O O O Si O Si O O O O O O Si O Si O Si O Si O Si O Si O O O O O O O Hf O O O O O O Hf Hf Hf O Hf O Hf O O Hf O O O O O O O O O O Hf O O Hf O O O O Hf O Hf Hf O O O O Hf O Hf O O Hf O O O Hf Hf O O Hf Hf Hf Hf O Hf Hf O O Hf Nb Tc O Tc Tc O O O O O Tc O Nb O Tc O O O O O Tc O O O O O O O O O O O O O", "tags": "1010001111111110011110001100010101011111001110111010111000000010011100001121121121221222111112221212112112221122111122222121122111112122222122211111111111111111111111111111111111", "positions_angstrom": [[2.028, 10.045, 11.748], [4.009, 0.845, 5.868], [1.629, 2.233, 11.96], [4.506, 9.771, 5.983], [3.148, 3.468, 6.335], [2.521, 4.906, 6.931], [3.509, 4.839, 9.889], [9.263, 2.956, 9.33], [3.534, 1.187, 13.247], [2.074, 4.529, 10.57], [10.387, 4.195, 12.016], [9.641, 10.721, 16.173], [3.878, 8.418, 10.775], [8.671, 8.254, 12.575], [5.056, 0.883, 13.701], [4.399, 2.02, 8.228], [7.486, 9.611, 6.174], [4.661, 2.098, 9.804], [5.925, 2.292, 13.83], [3.576, 1.172, 10.549], [8.782, 2.157, 14.717], [7.993, 0.663, 6.033], [10.472, 0.589, 6.417], [8.596, 8.468, 5.76], [6.455, 0.284, 11.065], [6.518, 7.484, 11.302], [9.773, 7.464, 6.316], [3.448, 8.718, 5.271], [9.188, 4.302, 8.445], [2.68, 1.022, 11.89], [3.411, 1.947, 6.93], [8.167, 7.461, 11.245], [0.634, 7.739, 5.426], [1.002, 3.439, 11.115], [2.069, 1.305, 7.588], [10.019, 10.569, 13.326], [1.206, 8.13, 10.089], [9.212, 0.584, 14.673], [2.312, 8.548, 11.215], [8.36, 3.297, 10.634], [2.666, 6.396, 6.223], [0.243, 10.16, 8.813], [8.996, 8.27, 10.07], [4.498, 3.626, 10.199], [1.654, 7.363, 15.313], [9.349, 5.873, 6.243], [5.966, 9.744, 9.937], [8.613, 9.846, 12.796], [7.842, 10.268, 14.182], [8.902, 1.745, 8.311], [6.134, 1.693, 10.347], [9.834, 4.478, 6.956], [4.292, 5.992, 10.689], [8.794, 4.398, 11.766], [0.285, 2.749, 9.829], [1.863, 9.152, 7.112], [10.144, 7.732, 7.892], [6.03, 9.548, 5.401], [9.42, 3.087, 6.151], [0.948, 4.583, 7.105], [9.185, 1.55, 6.711], [3.348, 5.159, 8.289], [5.108, 7.351, 10.476], [7.209, 9.273, 7.737], [2.166, 7.961, 5.997], [7.924, 4.149, 13.104], [10.377, 8.596, 9.247], [8.59, 5.914, 11.248], [1.078, 0.036, 7.473], [4.611, 9.432, 7.58], [5.838, 8.989, 8.535], [5.655, 7.423, 8.923], [4.277, 4.797, 19.585], [3.026, 8.103, 22.856], [1.592, 4.692, 26.536], [8.624, 6.295, 17.407], [0.576, 4.688, 22.879], [4.031, 1.183, 26.586], [5.184, 1.131, 16.945], [3.347, 2.774, 20.946], [1.627, 2.945, 24.579], [4.854, 8.259, 19.482], [1.591, 1.192, 26.532], [6.844, 8.186, 26.536], [8.333, 1.085, 22.569], [5.468, 4.686, 25.062], [0.22, 4.688, 25.06], [8.137, 6.435, 26.16], [3.044, 1.176, 22.722], [1.811, 2.832, 22.447], [6.173, 4.967, 15.167], [1.54, 6.66, 22.45], [3.571, 9.812, 21.14], [4.034, 4.685, 26.586], [5.468, 1.184, 25.063], [9.281, 1.188, 26.588], [9.422, 3.012, 17.461], [1.629, 9.936, 24.578], [10.34, 8.191, 19.478], [9.284, 4.687, 26.586], [4.952, 0.746, 18.967], [3.103, 4.731, 22.278], [9.6, 2.94, 24.77], [6.338, 10.294, 20.942], [0.448, 2.96, 20.978], [8.135, 9.935, 26.162], [9.605, 9.94, 24.772], [4.352, 2.935, 24.773], [8.411, 1.183, 17.392], [8.235, 4.646, 22.817], [6.878, 6.437, 24.577], [9.603, 6.437, 24.767], [7.484, 7.416, 15.124], [6.965, 6.298, 22.451], [5.209, 6.19, 21.332], [4.524, 1.068, 21.241], [8.134, 2.937, 26.163], [4.353, 9.934, 24.77], [6.88, 9.931, 24.579], [6.843, 4.689, 26.533], [1.593, 8.185, 26.53], [7.362, 9.768, 22.573], [1.629, 6.434, 24.574], [6.204, 9.574, 19.126], [0.93, 10.564, 20.796], [4.354, 6.434, 24.77], [0.217, 1.19, 25.063], [5.758, 8.213, 22.784], [0.493, 1.241, 22.965], [5.734, 1.248, 22.904], [1.853, 9.988, 22.435], [7.188, 2.819, 22.472], [9.285, 8.185, 26.582], [6.77, 2.351, 16.524], [0.22, 8.186, 25.058], [5.472, 8.184, 25.063], [2.884, 6.434, 26.158], [2.883, 2.936, 26.161], [4.033, 8.184, 26.586], [9.615, 4.592, 21.312], [2.885, 9.933, 26.16], [6.877, 2.935, 24.58], [6.84, 1.185, 26.533], [9.794, 1.189, 21.003], [4.115, 7.895, 21.229], [2.632, 6.822, 14.05], [9.055, 9.598, 21.212], [4.502, 4.338, 21.169], [7.146, 6.155, 16.152], [2.566, 5.139, 13.967], [2.977, 10.843, 16.95], [5.695, 4.458, 22.853], [5.751, 2.999, 20.866], [8.016, 0.086, 11.468], [9.691, 4.738, 17.452], [0.532, 8.335, 22.943], [7.248, 3.313, 14.684], [5.041, 0.262, 15.166], [9.103, 7.898, 20.554], [2.033, 7.505, 12.448], [8.092, 6.14, 20.71], [8.857, 0.823, 19.196], [0.607, 5.015, 16.636], [10.027, 4.926, 19.132], [2.301, 1.934, 16.843], [2.651, 6.904, 20.723], [6.816, 10.377, 17.356], [8.251, 7.877, 22.491], [1.321, 2.141, 15.49], [1.436, 2.318, 18.229], [4.221, 7.308, 14.326], [3.855, 2.804, 16.746], [6.022, 6.645, 17.295], [10.372, 6.532, 21.257], [8.358, 4.588, 15.926], [5.65, 0.034, 12.445], [8.424, 2.987, 20.879], [7.743, 8.225, 19.446]]}, "run_times": ["melt and quench of 2 cells with the learned potential PET-MAD, 64 runs (178 atoms): 2,289 to 5,426 s each on 4 vCPUs (AMD EPYC, Intel Xeon).", "r²SCAN relaxation, 127 runs (178 atoms): 216 to 880 s each on 16 vCPUs (AMD EPYC, Intel Xeon).", "HSE06 single point, 4 runs (178 atoms): 954 to 1,669 s each on 16 vCPUs (AMD EPYC, Intel Xeon)."]}